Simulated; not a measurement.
{"formula": "La3NiSn", "space_group": "P6_3/mmc", "property": "electric field gradients and quadrupole couplings", "method": {"name": "r²SCAN", "program": "our DFT code", "known_error": "In our tests on 74 crystals, 83 quadrupole couplings of various elements lay typically 10% from the measured ones, and within 25% four times in five, though small ones can be far off."}, "notes": ["The gradients are for atoms at rest. Vzz is the tensor's principal value of largest size. A coupling is the size of eQVzz/h, for the isotope's tabulated quadrupole moment Q (Stone, IAEA, INDC(NDS)-0833, 2021).", "Spin–orbit coupling is left out, which can move the gradients at and beside Sn. In our tests it moved some heavy elements' by next to nothing, and Bi's in Bi₂Se₃ by over half.", "The gradient at Ni is less sure than the known error says. In our repeats of gradients over 0.3 × 10²¹ V/m² that passed our other checks, our DFT code's and VASP's sizes differed by over a quarter at 17 of 48 sites of Ni and 12 of 44 of Ir, against 4% of all others."], "caution": "Some of these results are doubtful; see the notes after them.", "structure": {"cell": {"a": 7.556, "c": 5.786}, "sites": [["La", "6h", 0.8175, 0.635, 0.25], ["Ni", "2a", 0, 0, 0], ["Sn", "2c", "1/3", "2/3", 0.25]], "relaxed_in": "r²SCAN", "starting_structure": "a calculated one from the Alexandria database"}, "values": {"sites": {"La": {"Vzz_1e21_V_per_m2": 4.17, "asymmetry": 0.84, "Vzz_axis": "at right angles to c", "isotope": "139La", "quadrupole_coupling_size_MHz": 20.8, "highest_NQR_line_MHz": 4.12}, "Ni": {"Vzz_1e21_V_per_m2": -1.44, "asymmetry": 0.0, "isotope": "61Ni", "quadrupole_coupling_size_MHz": 5.64, "highest_NQR_line_MHz": 2.82}, "Sn": {"Vzz_1e21_V_per_m2": -5.21, "asymmetry": 0.0}}}, "ground_state": {"method": "r²SCAN", "program": "our DFT code", "energy_above_hull_meV_per_atom": 79, "magnetic_order": "none"}, "notes_on_the_results": {"notes": ["At Ni and Sn, a coarser mesh of k-points may change the gradient by up to a quarter, or by 0.04 × 10²¹ V/m² where it is small.", "Where the asymmetry is near 1, Vzz's sign and axis say little."]}, "run_times": {"this_property": ["Our DFT code, r²SCAN single point with electric field gradients, 2 runs (10 atoms): 16 s (891 k-points) and 24 s (1,694 k-points) on 16 vCPUs (AMD EPYC)."]}}